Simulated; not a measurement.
{"formula": "CrCoP2", "space_group": "P2_1/m", "property": "plasma frequency and Fermi velocity", "method": {"name": "r²SCAN", "program": "The DFT code and BoltzTraP2 26.3.1", "known_error": "In our tests on 28 metals, its plasma frequencies missed the measured ones by 13% in the median and were mostly too high, most of all in the magnets Fe and FeSn, at 1.7 and 2.6 times the measured."}, "notes": ["BoltzTraP2 interpolated the bands from 1972 irreducible k-points. The sums over the Fermi surface are at 300 K, without spin–orbit coupling. The plasma frequency is Drude's, unscreened. All electrons are taken to have one mean free path λ, which isn't calculated. Correlations that make electrons heavier are left out.", "These are the figures of the magnetic order that is given, and can change much with that order.", "The remaining notes are on the crystal's structure and ground state.", "r²SCAN puts the magnetic metals Cr, Fe and Co too low in energy beside many of their compounds, so one that has been made can seem unstable, most of all where that element is among its competing phases.", "r²SCAN can give a metal moments that are too large, or that the real one lacks, and can choose the wrong order."], "caution": "The crystal's structure or ground state is in some doubt; see the notes after the results.", "values": {"plasma_frequency_eV": 2.63, "rms_fermi_velocity_1e5_m_per_s": 2.55, "resistivity_times_mean_free_path_1e-16_ohm_m2": 19.9, "lowest_plasma_frequency_eV": 2.02, "highest_plasma_frequency_eV": 3.46, "resistivity_times_mean_free_path_along_best_axis_1e-16_ohm_m2": 10.9, "resistivity_times_mean_free_path_along_worst_axis_1e-16_ohm_m2": 34.2}, "structure": {"cell": {"a": 5.099, "b": 3.435, "c": 5.904, "beta": 89.89}, "sites": [["Cr", "2e", 0.002, 0.25, 0.219], ["Co", "2e", 0.5046, 0.25, 0.2636], ["P", "2e", 0.2489, 0.25, 0.5827], ["P", "2e", 0.6944, 0.25, 0.9144]], "relaxed_in": "r²SCAN", "starting_structure": "a calculated one from the Open Quantum Materials Database"}, "ground_state": {"method": "r²SCAN", "program": "dft", "energy_above_hull_meV_per_atom": 58, "magnetic_order": "antiferromagnetic"}, "notes_on_the_results": {"notes": ["The plasma frequency is 3.46 eV along b, 2.18 at 16° from a and 2.02 at 16° from the normal to the ab plane, with a root mean square of 2.63. On their own k-mesh, these sums have 0.53 states per eV and atom at the Fermi level.", "The resistivity times λ is 10.9 × 10⁻¹⁶ Ω m² along b, 33.0 at 8° from [10−1] and 34.2 along [101], with a harmonic mean of 19.9.", "The remaining notes are on the crystal's structure and ground state.", "Another structure of this formula, one built by analogy with a form of MnCoP₂, in space group Pmc2_1, lies 25 meV per atom below the crystal."]}, "run_times": {"this_property": ["r²SCAN single point with band energies, 11 runs (16 atoms, 420 k-points, spin-polarised): from 38 s (bands at 104 k-points) to 1.8 min (bands at 320 k-points) on 16 vCPUs (Intel Xeon), summing to 13 min.", "BoltzTraP2, band interpolation and Boltzmann transport, 4 runs (16 atoms, 16 bands): from 4 s (259 irreducible k-points) to 23 s (1,972 irreducible k-points) on 4 vCPUs, summing to 39 s.", "Together these used 3.4 vCPU-hours."]}}